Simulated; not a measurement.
{"formula": "Sr2Mg6Al3", "space_group": "P-62m", "property": "Bader charges", "method": {"name": "r²SCAN, with Bader's analysis of the density", "program": "our DFT code", "known_error": "In our tests on over 100 crystals, our DFT code's and VASP's mean charges of an element differed by 0.01 e in the median, and by about 0.3 e at most, in perchlorates, where our DFT code's match a calculation with all the electrons."}, "notes": ["Sites are numbered by element in the order of the structure's list, and are given only where an element's atoms differ by 0.05 e or more.", "A Bader charge is not an oxidation state: in a salt it's usually smaller, and in an alloy it also counts how the atoms share the space.", "Our own script averages the atoms' charges, and gives any maximum of the density on a bond between two like atoms of a non-metal or metalloid to those atoms.", "Electrons between the atoms, as in an electride, count as an atom's unless the density has a maximum there."], "structure": {"cell": {"a": 8.553, "c": 4.704}, "sites": [["Sr", "2c", "1/3", "2/3", 0], ["Mg", "3f", 0.2049, 0, 0], ["Mg", "3g", 0.7186, 0, 0.5], ["Al", "3g", 0.3807, 0, 0.5]], "relaxed_in": "r²SCAN", "starting_structure": "a calculated one from the Alexandria database"}, "values": {"mean_charges_e": {"Sr": 1.34, "Mg": 0.94, "Al": -2.77}, "charges_of_unlike_sites_e": {"Mg1": 0.67, "Mg2": 1.2}, "mean_basin_volumes_Å3": {"Sr": 22.5, "Mg": 14.5, "Al": 55.3}}, "ground_state": {"method": "r²SCAN", "program": "our DFT code", "energy_above_hull_meV_per_atom": 101, "magnetic_order": "none"}, "run_times": {"this_property": ["Our DFT code, r²SCAN single point with Bader charges (11 atoms, 396 k-points): 37 s on 4 vCPUs (AMD EPYC)."]}}